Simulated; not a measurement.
{"formula": "C10H10AuN2S8", "space_group": "P-1", "property": "orbital make-up of the electronic states", "method": {"name": "r²SCAN+rVV10, with Löwdin's projections of the states", "program": "our DFT code", "known_error": "In our tests on 61 crystals, our DFT code and VASP agreed within 0.05 eV on a centre and 1 point on a share nine times in ten, but another choice of orbitals often changes a share by 10 to 60% of itself, and typically moves a centre by 0.1 eV, or by 0.3 for an early metal's d and 0.7 for a metal's p."}, "notes": ["Our DFT code projects the states on free atoms' orbitals, made orthogonal by Löwdin's method, and our own script averages over energy, so counts and shares are approximate.", "A shell's centre is the mean energy of the middle 80% of its filled states, over all its element's atoms, and its marks are the means around their 10% and 90% points. Its count includes its share of the bonds, so a formally empty shell has one too.", "Energies are from the valence-band top, and states are counted down to −12 eV. A shell may have gaps between its marks, so its centre is a mean and needn't be a level. Weight in a distant band can pull a mark far out, and the centre too.", "The shares of the highest filled and the lowest empty state are means over any states that are degenerate with them. Those within 0.3 eV can differ, since a flatter band nearby can outweigh that state.", "The rest of the states lies in shells that aren't named, such as most elements' outer s, or in no orbital, as between the atoms. Most metals' empty p shells aren't projected on, so their neighbours' counts and shares take in part of that weight.", "These states are calculated without spin–orbit coupling, which would split Au 5d."], "caution": "Some of these results are doubtful; see the notes after them.", "structure": {"cell": {"a": 7.469, "b": 7.887, "c": 15.054, "alpha": 89.57, "beta": 86.41, "gamma": 66.15}, "sites": [["N", "2i", 0.2001, 0.0763, 0.1906], ["N", "2i", 0.2854, 0.5829, 0.7336], ["H", "2i", 0.1043, 0.7061, 0.0008], ["H", "2i", 0.1328, 0.6199, 0.1625], ["H", "2i", 0.1505, 0.1303, 0.7712], ["H", "2i", 0.1371, 0.0508, 0.9304], ["H", "2i", 0.2622, 0.7854, 0.0543], ["H", "2i", 0.2773, 0.8502, 0.8652], ["H", "2i", 0.36, 0.5895, 0.9815], ["H", "2i", 0.39, 0.4964, 0.1425], ["H", "2i", 0.4103, 0.0227, 0.7642], ["H", "2i", 0.3967, 0.9547, 0.93], ["Au", "2i", 0.2425, 0.8296, 0.4622], ["C", "2i", 0.2139, 0.0251, 0.2771], ["C", "2i", 0.2184, 0.234, 0.1811], ["C", "2i", 0.2427, 0.1448, 0.3366], ["C", "2i", 0.237, 0.5167, 0.5881], ["C", "2i", 0.2434, 0.6625, 0.032], ["C", "2i", 0.249, 0.5431, 0.1121], ["C", "2i", 0.2663, 0.6366, 0.6474], ["C", "2i", 0.273, 0.4226, 0.7426], ["C", "2i", 0.2727, 0.9825, 0.889], ["C", "2i", 0.281, 0.0968, 0.8087], ["S", "2i", 0.1991, 0.8207, 0.3106], ["S", "2i", 0.2091, 0.3398, 0.0798], ["S", "2i", 0.2018, 0.5542, 0.4776], ["S", "2i", 0.2367, 0.3254, 0.6442], ["S", "2i", 0.2562, 0.3301, 0.2793], ["S", "2i", 0.2759, 0.1089, 0.4475], ["S", "2i", 0.288, 0.8375, 0.6135], ["S", "2i", 0.292, 0.3129, 0.8433]], "relaxed_in": "r²SCAN+rVV10", "starting_structure": "a measured one from the Crystallography Open Database"}, "values": {"filled_shells": {"N 2p": {"electrons_per_atom": 3.4, "centre_eV": -4.67, "lower_mark_eV": -9.8, "upper_mark_eV": -2.0}, "H 1s": {"electrons_per_atom": 0.7, "centre_eV": -6.15, "lower_mark_eV": -11.0, "upper_mark_eV": -3.8}, "Au 5d": {"electrons_per_atom": 9.1, "centre_eV": -5.53, "lower_mark_eV": -7.6, "upper_mark_eV": -3.6}, "C 2p": {"electrons_per_atom": 2.7, "centre_eV": -6.0, "lower_mark_eV": -9.7, "upper_mark_eV": -3.0}, "S 3p": {"electrons_per_atom": 4.0, "centre_eV": -4.06, "lower_mark_eV": -8.0, "upper_mark_eV": -1.4}}, "shares_within_0.3_eV_of_the_valence_band_top_percent": {"S 3p": 57, "C 2p": 35, "Au 5d": 2, "N 2p": 2, "H 1s": 1, "the rest": 3}, "shares_within_0.3_eV_of_the_conduction_band_bottom_percent": {"S 3p": 62, "C 2p": 31, "Au 5d": 3, "N 2p": 1, "H 1s": 1, "the rest": 2}, "shares_of_the_highest_filled_state_percent": {"S 3p": 57, "C 2p": 37, "N 2p": 2, "H 1s": 1, "Au 5d": 1, "the rest": 3}, "shares_of_the_lowest_empty_state_percent": {"S 3p": 60, "C 2p": 33, "Au 5d": 2, "N 2p": 1, "H 1s": 1, "the rest": 2}}, "ground_state": {"method": "r²SCAN+rVV10", "program": "our DFT code", "energy_above_hull_meV_per_atom": 201, "magnetic_order": "none"}, "notes_on_the_results": {"notes": ["What a shell has below the lowest energy that is counted, as in the 2s bands of N, O and F, is left out, so its count can be short. That limit may run through a band here, so the marks and centres of H 1s may depend on it.", "The remaining notes are on the crystal's structure and ground state.", "In r²SCAN+rVV10, a gap as narrow as this crystal's is often half the real one, or less."]}, "run_times": {"this_property": ["Our DFT code, r²SCAN+rVV10 single point with density of states (62 atoms, 60 k-points, 256-point k-mesh for the density of states): 8.8 min on 16 vCPUs (Intel Xeon)."]}}